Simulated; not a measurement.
{"formula": "Sr2AgCl6", "space_group": "P2_1/c", "property": "band gap", "method": {"name": "HSE06, without phonons or spin–orbit coupling", "program": "dft", "known_error": "We have no test on such magnets, and in our tests on 44 magnetic insulators of 3d metals HSE06 missed the measured gap by 0.7 eV on average."}, "notes": ["The least direct gap is taken within one spin.", "HSE06's band edges were sought on its k-mesh, at points where the ground state's bands lie at or near their edges, and where its own levels pointed to a narrower gap. So a place that symmetry doesn't fix is usually taken from those bands, and is only rough.", "Coordinates of k are in the reciprocal axes of the conventional cell.", "The remaining notes are on the crystal's structure and ground state.", "r²SCAN+rVV10 can choose the wrong magnetic order, or give one to a crystal that really has none."], "caution": "The crystal's structure or ground state is in some doubt; see the notes after the results.", "values": {"band_gap_eV": 1.48, "gap_type": "between opposite spins", "valence_top_at": "Γ", "conduction_bottom_at": "near k = (0.19, 0, 0.19)", "least_direct_gap_eV": 1.64, "least_direct_gap_at": "Γ", "sizes_of_the_largest_moments_within_atomic_spheres_μB": {"Ag": 0.41, "Cl": 0.13}}, "structure": {"cell": {"a": 6.32, "b": 7.904, "c": 11.027, "beta": 124.39}, "sites": [["Ag", "2a", 0, 0, 0], ["Sr", "4e", 0.2894, 0.1192, 0.7402], ["Cl", "4e", 0.1404, 0.0284, 0.2556], ["Cl", "4e", 0.224, 0.6737, 0.0586], ["Cl", "4e", 0.3884, 0.161, 0.0538]], "relaxed_in": "r²SCAN+rVV10", "starting_structure": "a calculated one from the Alexandria database"}, "ground_state": {"method": "r²SCAN+rVV10", "program": "dft", "energy_above_hull_meV_per_atom": 14, "band_gap_eV": 0.54, "magnetic_order": "ferromagnetic", "kind_of_order_is_decided_in_this_method": false}, "notes_on_the_results": {"notes": ["The valence top is in the majority spin, and the conduction bottom in the other.", "The remaining notes are on the crystal's structure and ground state.", "The magnetic order is undecided, since the lowest states are too close to rank with confidence.", "The gap depends on the order: in r²SCAN+rVV10 and on the same k-points, another state, with opposed spins and no net moment, has a gap that is 0.07 eV wider."]}, "run_times": {"this_property": ["HSE06 single point with band energies (18 atoms, 16 k-points, bands at 3 k-points, spin-polarised): 70 s on 16 vCPUs (Intel Xeon)."]}}